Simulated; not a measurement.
{"formula": "MgCd4Te5", "space_group": "R3m", "property": "point defect", "of": {"defect": "F on Te's site", "site": ["Te", "3a", 0, 0, 0.3488]}, "method": {"name": "HSE06 supercell at one k-point, with the atoms held where r²SCAN+rVV10 left them after a search in PBEsol, and corrected for its size", "program": "VASP 6.6.1, with our DFT code for the band gap and the permittivities, and pydefect 0.10.1 for the correction", "known_error": "Twenty donors' levels were 0.13 eV from measured ones on average, but the eight deeper than 0.1 eV were 0.3 off and the worst 1.2."}, "notes": ["Charges from +1 to −1 were calculated, in a supercell of 70 atoms whose images lie 12.2 Å apart. There, at one mean-value k-point, away from Γ, VASP relaxed twelve defect structures with PBEsol, and then, with r²SCAN+rVV10, the best at each charge that the defect held. A relaxation stops, often at its first step in the second functional, once it is predicted to gain under 4 meV more in the first or 8 meV in the second, and that gain is counted. One that runs out of steps may have up to 50 meV left. The size correction (after Kumagai and Oba) uses a static permittivity of 9.6 to 9.8 by axis. Of three sites it is on the one that is lowest at a charge of +1, by 1.15 and 1.17 eV in PBEsol. Its other charges were started only there, and on another site its levels may differ. Of the five sites that Te has, only three were calculated.", "Only the nearest neighbours are listed, so longer bonds may be left out.", "The remaining notes are on the crystal's structure and ground state.", "The gap in r²SCAN+rVV10 is typically 20 to 30% too narrow, by our tests.", "With spin–orbit coupling a gap in r²SCAN+rVV10 is usually too narrow, so it needn't be nearer the real one than the gap without."], "values": {"host_band_gap_eV": 1.78, "stable_charges": [1, -1], "transition_levels": [{"charges": "+1/-1", "above_valence_band_eV": 1.5, "below_conduction_band_eV": 0.28}]}, "structure": {"cell": {"a": 4.601, "c": 56.287}, "sites": [["Mg", "3a", 0, 0, 0], ["Cd", "3a", 0, 0, 0.1998], ["Cd", "3a", 0, 0, 0.3991], ["Cd", "3a", 0, 0, 0.6001], ["Cd", "3a", 0, 0, 0.7995], ["Te", "3a", 0, 0, 0.1496], ["Te", "3a", 0, 0, 0.3488], ["Te", "3a", 0, 0, 0.5499], ["Te", "3a", 0, 0, 0.7493], ["Te", "3a", 0, 0, 0.9504]], "relaxed_in": "r²SCAN+rVV10", "starting_structure": "a calculated one from the Alexandria database"}, "ground_state": {"method": "r²SCAN+rVV10", "program": "our DFT code", "energy_above_hull_meV_per_atom": 1, "magnetic_order": "none"}, "notes_on_the_results": {"notes": ["VASP then ran HSE06 on three of the defect's structures and on the perfect cell, with the atoms held. Those are the states that were stable in r²SCAN or might become so, and the hybrid hasn't tested any other charge. The valence-band top is the perfect cell's highest level, moved by r²SCAN's step from its k-point to the true top, and the gap of 1.8 eV is HSE06's by our DFT code. These values leave out spin–orbit coupling, which narrows the ground state's gap by 0.26 eV.", "As the Fermi level rises through the gap, the defect's charge goes from +1 to −1. (+1/−1) lies 1.50 eV above the valence-band top and 0.28 eV below the conduction-band bottom. It takes more than one electron at once (negative U), and there the charge 0 lies 0.26 eV higher by a hydrogen-like estimate.", "Counting from the valence-band top, the study from r²SCAN+rVV10's energies, in the same gap, has (+1/−1) at 1.30 eV.", "At a charge of +1, it has 2 Mg at 1.93 Å, where Te had 3 Mg at 2.80 Å and 1 Cd at 2.83 Å (of which 1 Mg is now 4.45 Å away and 1 Cd is now 4.27 Å away), and lies 1.2 Å off the site, and one Mg atom has moved 0.8 Å away from the defect's site. At a charge of −1, it has 2 Mg at 1.91 Å, where Te had 3 Mg at 2.80 Å and 1 Cd at 2.83 Å (of which 1 Mg is now 3.73 Å away and 1 Cd is now 3.23 Å away), and lies 1.5 Å off the site, and one Cd atom has moved 1.2 Å towards the defect's site."]}, "run_times": {"this_property": ["Our DFT code, r²SCAN single point, 2 runs (10 atoms): 10 s (25 k-points) and 19 s (128 k-points) on 4 vCPUs (AMD EPYC).", "Our DFT code, r²SCAN single point with band energies, 3 runs (10 atoms): from 15 s (25 k-points, bands at 7 k-points) to 30 s (64 k-points, bands at 4 k-points) on 4 vCPUs, summing to 71 s.", "Our DFT code, HSE06 single point (10 atoms, 49 k-points): 62 s on 16 vCPUs (AMD EPYC).", "Our DFT code, r²SCAN DFPT Γ-point phonons, permittivity and Born charges with their ground state (10 atoms, 100 k-points, further k-points of its own for the field's response): 2.1 min on 16 vCPUs (AMD EPYC).", "pydefect, finite-size charge corrections, 15 runs: 2 to 4 s each on 4 vCPUs, summing to 44 s.", "Its runs, timed or not, include those on the perfect crystal, and the semilocal search for the defect's structures."]}}